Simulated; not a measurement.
{"material": "Ir(111) on CaO(001) (rock salt structure)", "family": "metal films on oxides and halides", "design": {"metal": "Ir(111)", "substrate": "CaO(001)"}, "interface": "Ir(111) on CaO(001) (rock salt structure)", "metal_structure": "fcc", "model": "A clean film on a clean face, at 0 K. It is strained to a common cell with at least six of its atoms to a layer, and never to a smaller one or a multiple of that, even where the two lattices match, so it usually meets the face at many different sites. The work of adhesion is the work to part them, or twice the metal's surface energy if that is less. The contact angle follows from it by the Young–Dupré equation.", "method": "r²SCAN+rVV10 with PAW at 450 eV, in the DFT code. The learned potential PET-MAD searched for the face's reconstruction and the film's placing, and DFT relaxed the lowest that it found, with the ceramic's lower half held and the film's outer layers rigid. There is no dipole correction. Each material's crystal and surface energy, and an insulator's band edges, were calculated once beforehand, and aren't among this design's timed runs.", "check_against_measurements": {"summary": "The work of adhesion was compared with published wetting, mostly read at second hand (Harding 1970, Ogino 1973, Li 1992, Gladkikh 2015, and others). Nearly all is of liquid drops, whose works were divided by 0.78, the median ratio of the liquids' measured tensions to the calculated surface energies. On 46 pairs, changes were 0.73 J/m² off, against 0.84 for predicting none, but changes of substrate alone were no better than predicting none, and Fe, Co and Ni on silica came out about 1 J/m² too low. So the least change is supported only for a change of metal. A single contact angle, fitted to all pairs, does better, at 0.60. Pairs that reacted in the laboratory were left out, though some are allowed here, such as Ti on MgO. The angle was not scored, and the height and the barrier are unchecked. Three pairs that were found later, on Y₂O₃ and BaTiO₃, were missed by 0.4 to 0.6 J/m², and leave those figures nearly as they are. Only 16 of the listed crystals were compared, so the rest are unchecked, as are films of Sb, Bi and compounds.", "properties": {"work of adhesion": {"bar": "missed, with an error in a change of 0.73 J/m² where at most 0.45 was allowed, and 73% of signs right where 80% were needed", "least_change_taken_as_resolved": "0.8 J/m²"}}, "failed": {"a work of adhesion's change between two substrates": "an error in a change of 0.68 J/m², against a bar of 0.45 and 0.60 for predicting no change"}}, "work_of_adhesion_J_per_m2": 1.08, "work_to_part_J_per_m2": 1.08, "work_to_part_before_sides_relax_J_per_m2": 1.38, "work_to_part_by_PET_MAD_J_per_m2": 0.75, "given_back_as_sides_relax_J_per_m2": {"film": 0.19, "ceramic": 0.11}, "contact_angle_degrees": 129, "metal_surface_energy_J_per_m2": 2.91, "ceramic_surface_energy_mean_of_both_faces_J_per_m2": 0.93, "first_layer_above_highest_ceramic_atom_angstrom": 2.45, "first_layer_to_nearest_ceramic_atom": {"Ir–Ca": {"least_angstrom": 2.87, "mean_angstrom": 3.11, "film_atoms": 9, "film_atoms_near_the_least": 6, "near_means_within_angstrom": 0.35}, "Ir–O": {"least_angstrom": 2.18, "mean_angstrom": 3.13, "film_atoms": 9, "film_atoms_near_the_least": 1, "near_means_within_angstrom": 0.35}}, "in_the_top_angstrom_of_a_cell_of_the_bare_face": "1 Ca and 1 O", "area_angstrom2": 57.1, "film_principal_strains": [0.0178, -0.0206], "angle_as_laid_between_film_shortest_in_plane_bond_and_face_shortest_repeat_degrees": 15.9, "k_mesh": [5, 2, 1], "electron_barrier_with_HSE06_edges_eV": 3.29, "ceramic_HSE06_gap_on_its_mesh_eV": 5.31, "barrier_range_over_the_middle_atoms_eV": 0.75, "barrier_definition": "The bulk's HSE06 conduction edge, lined up on the electrostatic potential at the slab's middle atoms, less the slab's r²SCAN+rVV10 Fermi level. The range is the span of those atoms' line-ups. That span is between single sites of a thin, relaxed slab, and isn't the mean's error. In 173 test designs the innermost atoms alone moved the mean by at most about 0.25 eV.", "bulk_HSE06_and_r2SCAN_edges_seconds_on_16_CPUs": 8, "structure_relaxed_by_PET_MAD": {"cell_angstrom": [[3.38, 3.38, 0.0], [-6.76, 10.139, 0.0], [0.0, 0.0, 27.776]], "elements": ["Ca", "Ca", "Ca", "Ca", "Ca", "O", "O", "O", "O", "O", "Ca", "Ca", "Ca", "Ca", "Ca", "O", "O", "O", "O", "O", "Ca", "Ca", "Ca", "Ca", "Ca", "O", "O", "O", "O", "O", "Ca", "Ca", "Ca", "Ca", "Ca", "O", "O", "O", "O", "O", "Ir", "Ir", "Ir", "Ir", "Ir", "Ir", "Ir", "Ir", "Ir", "Ir", "Ir", "Ir", "Ir", "Ir", "Ir", "Ir", "Ir", "Ir", "Ir", "Ir", "Ir", "Ir", "Ir", "Ir", "Ir", "Ir", "Ir", "Ir", "Ir", "Ir", "Ir", "Ir", "Ir", "Ir", "Ir", "Ir"], "positions_angstrom": [[-1.69, 8.449, 5.5], [-5.07, 8.449, 5.5], [-5.07, 11.829, 5.5], [1.69, 5.069, 5.5], [-1.69, 5.069, 5.5], [-3.38, 10.139, 5.522], [-3.38, 13.518, 5.522], [0.0, 3.379, 5.522], [-0.0, 6.759, 5.522], [-3.38, 6.759, 5.522], [-3.38, 6.76, 7.859], [-3.38, 10.139, 7.859], [0.0, 0.0, 7.859], [0.0, 3.38, 7.859], [0.0, 6.76, 7.859], [-1.69, 8.45, 7.859], [-5.07, 8.45, 7.859], [1.69, 1.69, 7.859], [1.69, 5.07, 7.859], [-1.69, 5.07, 7.859], [-1.69, 8.449, 10.256], [-5.073, 8.453, 10.281], [1.685, 1.695, 10.258], [1.694, 5.066, 10.261], [-1.686, 5.066, 10.285], [-3.344, 10.106, 10.285], [3.381, 3.381, 10.243], [-0.0, 3.382, 10.244], [-0.033, 6.795, 10.289], [-3.379, 6.761, 10.306], [-3.381, 6.761, 12.768], [-3.441, 10.202, 12.738], [-6.772, 10.154, 12.7], [0.018, 3.364, 12.704], [0.063, 6.697, 12.747], [-1.697, 8.453, 13.019], [-5.052, 8.441, 12.548], [-5.081, 11.846, 12.544], [1.706, 5.056, 12.552], [-1.7, 5.088, 12.554], [-4.751, 14.868, 15.652], [-2.072, 15.569, 15.659], [-2.841, 12.971, 15.739], [-6.619, 16.768, 15.751], [-3.971, 17.48, 15.735], [-8.464, 18.607, 15.115], [-5.841, 19.345, 15.669], [-6.932, 23.841, 15.749], [-7.738, 21.239, 15.663], [-3.604, 15.96, 17.867], [-4.362, 13.338, 17.87], [-1.734, 14.08, 17.906], [-5.495, 17.846, 17.913], [-6.242, 15.208, 17.905], [-7.376, 19.708, 17.814], [-4.753, 20.484, 17.881], [-9.237, 21.586, 17.912], [-6.6, 22.331, 17.879], [-2.498, 17.074, 20.063], [-3.249, 14.445, 20.063], [-4.0, 11.816, 20.063], [-4.376, 18.951, 20.063], [-5.127, 16.323, 20.063], [-6.253, 20.829, 20.063], [-7.004, 18.2, 20.063], [-8.131, 22.707, 20.063], [-8.882, 20.078, 20.063], [-4.751, 14.82, 22.276], [-2.122, 15.572, 22.276], [-2.873, 12.943, 22.276], [-6.629, 16.698, 22.276], [-4.0, 17.449, 22.276], [-8.506, 18.576, 22.276], [-5.878, 19.327, 22.276], [-7.004, 23.833, 22.276], [-7.755, 21.204, 22.276]]}, "structure_relaxed_by_DFT": {"cell_angstrom": [[3.38, 3.38, 0.0], [-6.76, 10.139, 0.0], [0.0, 0.0, 27.776]], "elements": ["Ca", "Ca", "Ca", "Ca", "Ca", "O", "O", "O", "O", "O", "Ca", "Ca", "Ca", "Ca", "Ca", "O", "O", "O", "O", "O", "Ca", "Ca", "Ca", "Ca", "Ca", "O", "O", "O", "O", "O", "Ca", "Ca", "Ca", "Ca", "Ca", "O", "O", "O", "O", "O", "Ir", "Ir", "Ir", "Ir", "Ir", "Ir", "Ir", "Ir", "Ir", "Ir", "Ir", "Ir", "Ir", "Ir", "Ir", "Ir", "Ir", "Ir", "Ir", "Ir", "Ir", "Ir", "Ir", "Ir", "Ir", "Ir", "Ir", "Ir", "Ir", "Ir", "Ir", "Ir", "Ir", "Ir", "Ir", "Ir"], "positions_angstrom": [[-1.69, 8.449, 5.5], [-5.07, 8.449, 5.5], [-5.07, 11.829, 5.5], [1.69, 5.069, 5.5], [-1.69, 5.069, 5.5], [-3.38, 10.139, 5.522], [-3.38, 13.518, 5.522], [0.0, 3.379, 5.522], [0.0, 6.759, 5.522], [-3.38, 6.759, 5.522], [-3.38, 6.76, 7.859], [-3.38, 10.139, 7.859], [0.0, 0.0, 7.859], [0.0, 3.38, 7.859], [0.0, 6.76, 7.859], [-1.69, 8.45, 7.859], [-5.07, 8.45, 7.859], [1.69, 1.69, 7.859], [1.69, 5.07, 7.859], [-1.69, 5.07, 7.859], [-1.691, 8.45, 10.232], [-5.072, 8.45, 10.249], [1.684, 1.693, 10.248], [1.692, 5.065, 10.249], [-1.69, 5.068, 10.248], [-3.358, 10.115, 10.28], [3.377, 3.38, 10.254], [-0.002, 3.379, 10.254], [-0.025, 6.782, 10.28], [-3.381, 6.76, 10.289], [-3.381, 6.76, 12.688], [-3.42, 10.174, 12.675], [-6.768, 10.143, 12.65], [0.001, 3.374, 12.65], [0.032, 6.722, 12.676], [-1.695, 8.453, 12.991], [-5.043, 8.42, 12.526], [-5.101, 11.857, 12.583], [1.714, 5.042, 12.591], [-1.719, 5.097, 12.522], [-4.732, 14.872, 15.397], [-2.057, 15.58, 15.403], [-2.82, 12.976, 15.518], [-6.578, 16.746, 15.542], [-3.959, 17.492, 15.515], [-8.449, 18.618, 15.174], [-5.813, 19.333, 15.457], [-6.948, 23.872, 15.541], [-7.741, 21.258, 15.45], [-3.595, 15.956, 17.625], [-4.359, 13.34, 17.625], [-1.727, 14.085, 17.676], [-5.486, 17.841, 17.695], [-6.229, 15.208, 17.673], [-7.364, 19.712, 17.585], [-4.743, 20.481, 17.633], [-9.233, 21.588, 17.693], [-6.594, 22.33, 17.632], [-2.486, 17.075, 19.831], [-3.237, 14.447, 19.831], [-3.988, 11.818, 19.831], [-4.364, 18.953, 19.831], [-5.115, 16.324, 19.831], [-6.242, 20.831, 19.831], [-6.993, 18.202, 19.831], [-8.119, 22.708, 19.831], [-8.87, 20.08, 19.831], [-4.74, 14.822, 22.045], [-2.111, 15.573, 22.045], [-2.862, 12.944, 22.045], [-6.617, 16.7, 22.045], [-3.988, 17.451, 22.045], [-8.495, 18.577, 22.045], [-5.866, 19.328, 22.045], [-6.993, 23.835, 22.045], [-7.744, 21.206, 22.045]]}, "notes_on_the_results": {"warnings": ["The ceramic's top, from which the height is taken, is at its highest O, and 0.37 Å above the bare face's. Of the atoms in its outer 1 Å, 1 of 5 O has risen by 0.40 Å. The rest have kept their heights within 0.1 Å."]}, "run_times": ["search of a film's placings with PET-MAD (76 atoms): 47 s on 16 vCPUs (AMD EPYC).", "r²SCAN+rVV10 relaxation of a slab, 5 runs (36 to 76 atoms): 73 to 245 s each on 16 vCPUs (AMD EPYC, Intel Xeon).", "r²SCAN+rVV10 levels of a slab (76 atoms): 187 s on 16 vCPUs (Intel Xeon)."]}